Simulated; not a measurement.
{"formula": "SrZnIO6", "space_group": "P312", "property": "relaxed structure and formation energy", "method": {"name": "r²SCAN", "program": "dft", "known_error": "On oxides and halides in our tests, it missed measured formation enthalpies by 0.07 eV per atom and volumes by 1% on average. Its competing phases and elements may have used any of our builds. Put on one zero, their energies agreed within 0.13 meV per atom in nine of ten, but about one magnetic run in fifty ended in another state."}, "notes": ["A learned potential took the relaxation's first steps, and DFT finished it. No distortion of lower symmetry was looked for, except any that an order of spins or orbitals brings, so the crystal may be unstable against one.", "The values with spin–orbit coupling rest on a further run, with no atom moved and the spins started along c. All the others leave it out.", "The hull is built from a list of measured and predicted phases of these elements, in the same method. Most of those were relaxed by a learned potential and then loosely by DFT, which in a few left the potential's cell as it was.", "The states at the Fermi level are averaged over about 0.1 eV.", "Our list of phases has no other structure of this formula, so none was compared.", "Without a U, r²SCAN can turn an insulating oxide or halide with moments into a metal.", "r²SCAN can give a metal moments that are too large, or that the real one lacks, and can choose the wrong order."], "caution": "Some of these results are doubtful; see the notes after them.", "values": {"formation_energy_eV_per_atom": -1.274, "energy_above_hull_meV_per_atom": 68, "cohesive_energy_eV_per_atom": 3.67, "band_gap_eV": 0.0, "states_at_fermi_level_per_eV_per_atom": 0.59, "unenhanced_sommerfeld_coefficient_mJ_per_K2_per_mol_of_atoms": 1.39, "density_g_per_cm3": 4.97, "volume_Å3_per_atom": 13.97, "magnetic_order": "ferromagnetic", "kind_of_order_is_decided_in_this_method": false, "net_moment_μB_per_formula_unit": 1.0, "formation_energy_with_spin_orbit_eV_per_atom": -1.264, "band_gap_with_spin_orbit_eV": 0.0, "states_at_fermi_level_with_spin_orbit_per_eV_per_atom": 0.59, "dimensions_of_bonding": 3, "is_polar": false, "nearest_neighbours_Å": {"I–O": 1.88, "Zn–O": 2.04, "Sr–O": 2.53}, "neighbours": {"Sr": "6 O at 2.53 Å [SrO₆ octahedron, angles 85 to 98°]", "Zn": "6 O at 2.04 Å [ZnO₆ octahedron, angles 76 to 97°]", "I": "6 O at 1.88 Å [IO₆ octahedron, angles 84 to 97°]", "O": "1 I at 1.88 Å, 1 Zn at 2.04 Å (I–O–Zn 100°) and 1 Sr at 2.53 Å"}, "lowest_mixture_of_other_formulas": [{"formula": "Sr(IO3)2", "space_group": "P-1", "share_of_atoms": 0.375, "formation_energy_eV_per_atom": -1.135}, {"formula": "Sr5I2O12", "space_group": "Pnma", "share_of_atoms": 0.264, "formation_energy_eV_per_atom": -2.079, "structure_is_by_analogy": true}, {"formula": "ZnO", "space_group": "P6_3mc", "share_of_atoms": 0.222, "formation_energy_eV_per_atom": -1.636, "structure_is_from": "the Materials Project"}, {"formula": "O2", "space_group": "C2/m", "share_of_atoms": 0.139, "formation_energy_eV_per_atom": -0.028, "structure_is_from": "the Materials Project"}], "energy_above_that_mixture_meV_per_atom": 68}, "structure": {"cell": {"a": 5.214, "c": 5.339}, "sites": [["Sr", "1a", 0, 0, 0], ["Zn", "1d", "1/3", "2/3", 0.5], ["I", "1f", "2/3", "1/3", 0.5], ["O", "6l", 0.3905, 0.0239, 0.703]], "relaxed_in": "r²SCAN", "before_relaxation": {"source": "a calculated one from the Alexandria database", "space_group": "P312", "cell": {"a": 5.301, "c": 5.384}, "sites": [["Sr", "1a", 0, 0, 0], ["Zn", "1d", "1/3", "2/3", 0.5], ["I", "1f", "2/3", "1/3", 0.5], ["O", "6l", 0.3904, 0.026, 0.704]]}}, "notes_on_the_results": {"notes": ["Through its 6 O, Sr shares corners with 6 Zn and 6 I. Through its 6 O, Zn shares edges with 3 I, and corners with 6 Sr. Through its 6 O, I shares edges with 3 Zn, and corners with 6 Sr.", "The formation energy is relative to fcc Sr (ferromagnetic in r²SCAN, unlike the real metal; the moments lower that metal by about 8 meV per Sr atom), hcp Zn, solid I₂ and O₂ molecules.", "The magnetic order is undecided, since the lowest states are too close to rank with confidence."]}, "run_times": {"relaxation_and_ground_state": ["The learned potential PET-MAD, first guess at the structure, which DFT may not use (9 atoms): 16 s on 4 vCPUs (AMD EPYC).", "r²SCAN single point, 7 runs (9 atoms): from 12 s (294 k-points, light settings) to 42 s (288 k-points, spin-polarised, light settings) on 4 vCPUs (Intel Xeon), summing to 3.1 min.", "r²SCAN single point, 5 runs (spin-polarised): from 8 s (18 atoms, 147 k-points, light settings) to 24 s (18 atoms, 162 k-points, light settings) on 16 vCPUs (Intel Xeon), summing to 85 s.", "r²SCAN relaxation, 2 runs (spin-polarised): 21 s (9 atoms, 7×7×7 k-mesh, 5 steps) and 49 s (18 atoms, 144 k-points, 11 steps) on 16 vCPUs (Intel Xeon).", "r²SCAN single point with band energies, 2 runs (9 atoms, 900 k-points, spin-polarised): 20 s (bands at 45 k-points) and 21 s (bands at 231 k-points) on 16 vCPUs (Intel Xeon).", "r²SCAN single point with density of states (9 atoms, 6×6×6 k-mesh, 12×12×12 k-mesh for the density of states, spin-polarised): 13 s on 16 vCPUs (Intel Xeon).", "r²SCAN+SOC single point with density of states (9 atoms, 6×6×6 k-mesh, 12×12×12 k-mesh for the density of states): 35 s on 16 vCPUs (Intel Xeon).", "Together these used 79 vCPU-minutes."]}}